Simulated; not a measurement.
{"formula": "Na2ZnGe2Se6", "space_group": "I4/mcm", "property": "an insulator's band gap by Slater's half-occupation idea, a semilocal stand-in for GW", "method": {"name": "the DFT-1/2 method, starting from the crystal as relaxed in r²SCAN+rVV10", "program": "VASP 6.6.1; Quantum ESPRESSO 7.5 for the free atoms' tabulated potentials", "run_in": "PBEsol-1/2", "in_general": "Ferreira, Marques and Teles's method (2008) adds to PBEsol the change in an atom's potential on losing half an electron, cut off to give the widest gap. It is self-consistent, without spin–orbit coupling. Against Tran and Blaha's measured gaps (2017), ours average 0.3 eV too wide for 32 semiconductors (at worst 1.0), and too narrow for five wide-gap oxides (0.5), seven wide-gap halides (1.0), and copper(I) oxide and halides (0.9). Quantum ESPRESSO's atomic code gives that change in the potential, and VASP the levels. Our own scripts trim the change, add it to the PAW data, choose the shells and radii, and find the band edges.", "caveats": ["Its base functional and its rule for d shells were kept here partly because the alternatives overshot measured gaps further, and this crystal may have been among those compared."]}, "caution": "Some of these results are doubtful; see the notes after them.", "structure": {"cell": {"a": 7.745, "c": 18.72}, "sites": [["Na", "8f", 0, 0, 0.1163], ["Zn", "4b", 0, 0.5, 0.25], ["Ge", "8g", 0, 0.5, 0.0857], ["Se", "8h", 0.164, 0.664, 0], ["Se", "16l", 0.1691, 0.6691, 0.3379]], "relaxed_in": "r²SCAN+rVV10", "starting_structure": "a measured one from the Crystallography Open Database"}, "values": {"band_gap_in_PBEsol-1/2_in_eV": 1.96, "excess_of_the_least_direct_gap_over_the_band_gap_in_PBEsol-1/2_in_eV": 0.13}, "notes_on_the_results": {"notes": ["Band gap in PBEsol-1/2, by VASP, on the structure that r²SCAN+rVV10 gave: 1.96 eV, indirect, from a point near k = (0.19, 0.19, 0) to the zone-boundary point k = (0, 0, 1). The least direct gap is 2.09 eV, at the zone-boundary point k = (0, 0, 1). Here k is in the reciprocal axes of the conventional cell.", "In plain PBEsol, the valence top's projection on the atoms' orbitals is 90% Se p. Half an electron was taken from Se 4p.", "The radius was scanned on a coarser k-mesh, where plain PBEsol gives a gap of 1.27 eV. With Se 4p's potential cut off at 1.66, 1.94 and 2.27 Å, the gap is 1.92, 1.95 and 1.77 eV, so 1.84 Å was taken, at the peak of a curve through those.", "With the correction, the projection is 90% Se p at the valence top, and 49% Se p and 36% Ge s at the conduction bottom. Both edges have much Se p in them. The correction lowers all of a shell's orbitals alike, so the method is unreliable for such a gap.", "Band gap in r²SCAN+rVV10 itself, by our DFT code in the ground state: 1.62 eV, indirect, from a point near k = (0.22, 0.22, 0) to the zone-boundary point k = (0, 0, 1)."], "on_the_method": {"caveats": ["With the correction, the projection is 90% Se p at the valence top, and 49% Se p and 36% Ge s at the conduction bottom. Both edges have much Se p in them. The correction lowers all of a shell's orbitals alike, so the method is unreliable for such a gap."]}}, "run_times": {"this_calculation": ["VASP, PBEsol-1/2 ground state and band-edge search, with the coarser runs that choose the correction (22 atoms, 3×3×3 k-mesh): 7.8 min on 16 vCPUs (Intel Xeon)."]}}